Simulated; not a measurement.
{"material": "amorphous Hf₇₅Al₂₅ oxide", "family": "amorphous high-κ oxides", "design": {"base": "Hf", "second": "Al", "second_percent": 25, "third": null, "third_percent": 0, "fourth": null, "fourth_percent": 0, "nitrogen": 0}, "nominal_atomic_percent": {"Al": 8.7, "Hf": 26.09, "O": 65.22}, "method": "One cell of this glass, which learned potentials quenched from the melt and DFT then relaxed. One cell's values scatter about the glass's. Springs kept the hot anions from pairing. So fast a quench leaves more disorder than a real glass has, and the composition may really crystallise or unmix. VASP then calculated the cells in r²SCAN+rVV10 at one k-point, without spin. A cell counts as relaxed if no force is over 0.15 eV/Å. A learned potential proposes how the ions follow a strain or a field, and directions in which it slides are pinned. That can leave one cell's modulus a fifth too high. The moduli are Voigt's averages, an upper bound. Neighbours are counted within 1.32 times the cation's usual distance to its three nearest anions, and their means are over the cations. The mean bond length averages each kind of bond's median. The formation energy is from the elements' crystals and molecules, whose runs had their own cutoff and k-meshes, with no correction. The electrons' responses are plain r²SCAN's. The spectrum is of independent electrons on a finer mesh, with the empty bands raised by HSE06's shift. Tauc's line is fitted where α is 30,000 to 200,000 per cm, and no gap is given where it ends well below the cells' lowest transitions. The index is at 633 nm, from ε∞ in a finite field, with that spectrum's dispersion.", "check_against_measurements": {"summary": "Against measurements on dense films and bulk glasses of oxides and oxynitrides, this method's mean error, and its root-mean-square error in a change, were: density 1% low and 5% (45 cases); Young's modulus 18% low and 21% (29 cases); index 1% high and 3% (34 cases); dielectric constant κ 3% low and 37% (76 cases); Tauc gap 13% low and 23% (31 cases, and 1 with no value). Over amorphous materials of all sorts, they were 1% high and 2% for 50 bond lengths, and 1% high and 13% for 53 coordination numbers. No formation energy or thermal conductivity was compared.", "properties": {"density": {"bar": "met", "least_change_taken_as_resolved": "12%"}, "Young's modulus": {"bar": "missed, with an error in a change of 21% (23% among films), against a bar of 11% and 64% for predicting no change", "least_change_taken_as_resolved": "26%"}, "refractive index": {"bar": "missed, with an error in a change of 4.1% among films, against a bar of 3.5% and 19% for predicting no change", "least_change_taken_as_resolved": "7%"}, "dielectric constant κ": {"bar": "missed, with an error in a change of 37% (45% among films), against a bar of 15% and 90% for predicting no change", "least_change_taken_as_resolved": "57%"}, "Tauc gap": {"bar": "missed, with an error in a change of 23%, against a bar of 9% and 39% for predicting no change", "least_change_taken_as_resolved": "26%"}, "mean bond length": {"bar": "missed, with an error in a change of 2.7% among films, against a bar of 2% and 22% for predicting no change", "least_change_taken_as_resolved": "4%"}, "mean coordination number": {"bar": "missed, with an error in a change of 13% (15% among films), against a bar of 10% and 69% for predicting no change", "least_change_taken_as_resolved": "17%"}}}, "atoms_in_the_cell": {"Al": 8, "Hf": 26, "O": 64}, "density_g_per_cm3": 7.935, "youngs_modulus_gpa": 134.246, "mean_coordination": 5.765, "mean_bond_length_angstrom": 2.055, "formation_energy_ev_per_atom": -3.598, "static_dielectric_constant": 14.389, "refractive_index": 1.972, "tauc_gap_ev": 5.599, "bulk_modulus_gpa": 117.804, "shear_modulus_gpa": 51.236, "electronic_dielectric_constant": 3.785, "hse06_gap_between_levels_at_gamma_ev": 5.647, "failures": [], "structure_from_the_learned_potential": {"cubic_cell_side_angstrom": 10.749, "positions_angstrom": {"Al": [[6.492, 6.452, 10.696], [3.7, 2.028, 2.829], [2.37, 5.851, 6.569], [5.139, 10.502, 9.922], [1.326, 8.282, 4.644], [3.954, 5.42, 0.152], [4.185, 1.63, 7.751], [1.639, 0.175, 6.423]], "Hf": [[5.774, 4.115, 2.626], [8.242, 9.599, 10.075], [1.084, 9.187, 9.367], [0.074, 1.13, 2.601], [2.841, 5.844, 3.446], [7.263, 1.603, 1.288], [4.318, 7.752, 8.144], [1.139, 3.268, 4.656], [1.134, 4.648, 0.956], [7.039, 6.51, 4.465], [9.03, 4.34, 2.924], [9.471, 8.096, 6.964], [4.938, 4.623, 5.887], [2.757, 9.903, 1.331], [9.733, 2.583, 10.382], [9.833, 6.03, 9.486], [6.313, 1.731, 5.534], [8.739, 4.372, 6.461], [4.181, 10.113, 4.936], [0.888, 3.505, 7.912], [6.675, 9.607, 6.951], [8.371, 9.581, 4.106], [0.099, 8.179, 1.651], [5.996, 9.234, 1.883], [2.426, 1.953, 10.234], [9.623, 1.065, 7.339]], "O": [[2.097, 10.707, 10.195], [7.324, 10.562, 2.526], [4.121, 9.5, 2.98], [4.945, 8.66, 6.285], [8.679, 10.242, 6.418], [0.937, 2.544, 0.913], [6.956, 8.108, 0.477], [7.994, 5.934, 10.022], [7.754, 2.719, 10.532], [3.163, 1.144, 1.367], [4.827, 6.591, 9.785], [4.351, 1.226, 9.481], [3.711, 3.857, 2.922], [4.06, 6.012, 7.123], [0.909, 10.094, 2.181], [0.173, 4.321, 9.76], [1.918, 1.789, 3.567], [0.756, 1.753, 6.281], [0.43, 10.244, 7.557], [9.474, 3.12, 8.075], [7.788, 8.036, 5.68], [6.755, 5.385, 6.264], [5.038, 2.877, 6.805], [10.03, 9.198, 0.006], [6.442, 10.445, 5.014], [2.103, 9.811, 5.064], [9.374, 1.208, 1.162], [5.403, 2.246, 1.887], [0.04, 6.425, 0.578], [2.755, 4.473, 5.406], [8.885, 0.511, 9.092], [1.127, 4.765, 3.108], [6.667, 10.738, 0.054], [2.542, 8.366, 8.278], [6.585, 8.163, 3.414], [5.962, 0.708, 7.298], [1.434, 5.436, 7.916], [6.021, 3.494, 4.565], [10.19, 2.843, 3.699], [1.552, 7.61, 3.027], [2.861, 5.993, 1.428], [9.295, 8.325, 2.853], [7.967, 8.675, 8.365], [1.805, 8.395, 0.339], [9.186, 6.065, 7.472], [7.65, 2.992, 2.71], [10.546, 7.751, 8.674], [7.341, 5.54, 2.712], [5.511, 9.298, 8.706], [4.5, 9.44, 0.42], [5.554, 5.201, 0.877], [9.739, 0.209, 3.948], [2.726, 2.667, 8.218], [9.786, 4.147, 1.148], [8.85, 5.396, 4.705], [3.356, 0.425, 6.715], [0.547, 1.832, 9.188], [10.529, 8.263, 5.372], [0.014, 4.174, 6.094], [8.177, 2.307, 6.073], [2.864, 4.057, 10.589], [2.327, 6.971, 5.25], [4.968, 5.85, 4.101], [4.503, 1.244, 4.299]]}}, "structure_relaxed_by_dft": {"cubic_cell_side_angstrom": 10.716, "positions_angstrom": {"Al": [[6.497, 6.422, 10.649], [3.677, 2.018, 2.836], [2.341, 5.849, 6.564], [5.123, 10.454, 9.902], [1.3, 8.274, 4.606], [3.954, 5.408, 0.139], [4.189, 1.613, 7.728], [1.629, 0.165, 6.394]], "Hf": [[5.756, 4.101, 2.618], [8.209, 9.572, 10.053], [1.084, 9.174, 9.339], [0.079, 1.134, 2.573], [2.831, 5.846, 3.439], [7.241, 1.593, 1.297], [4.316, 7.734, 8.11], [1.121, 3.27, 4.633], [1.139, 4.623, 0.953], [7.011, 6.496, 4.47], [9.004, 4.353, 2.905], [9.477, 8.112, 6.95], [4.902, 4.612, 5.875], [2.748, 9.851, 1.344], [9.683, 2.569, 10.337], [9.847, 5.998, 9.427], [6.294, 1.735, 5.51], [8.689, 4.374, 6.461], [4.178, 10.074, 4.933], [0.894, 3.485, 7.884], [6.672, 9.575, 6.934], [8.364, 9.542, 4.109], [0.088, 8.145, 1.625], [5.979, 9.202, 1.884], [2.421, 1.937, 10.208], [9.583, 1.082, 7.306]], "O": [[2.095, 10.669, 10.18], [7.315, 10.525, 2.522], [4.105, 9.461, 2.981], [4.943, 8.617, 6.262], [8.661, 10.207, 6.393], [0.939, 2.52, 0.92], [6.947, 8.076, 0.476], [8.0, 5.914, 9.971], [7.707, 2.711, 10.493], [3.156, 1.126, 1.378], [4.837, 6.573, 9.744], [4.337, 1.206, 9.458], [3.69, 3.845, 2.939], [4.027, 6.002, 7.109], [0.888, 10.05, 2.171], [0.196, 4.28, 9.732], [1.91, 1.772, 3.572], [0.747, 1.74, 6.267], [0.409, 10.178, 7.51], [9.439, 3.122, 8.067], [7.77, 8.012, 5.68], [6.724, 5.375, 6.272], [5.01, 2.866, 6.773], [10.006, 9.178, 10.715], [6.438, 10.416, 5.002], [2.096, 9.785, 5.036], [9.335, 1.179, 1.138], [5.378, 2.233, 1.895], [0.055, 6.389, 0.569], [2.729, 4.466, 5.411], [8.839, 0.508, 9.054], [1.111, 4.768, 3.096], [6.637, 10.703, 0.072], [2.545, 8.363, 8.239], [6.55, 8.143, 3.423], [5.93, 0.706, 7.27], [1.388, 5.44, 7.905], [6.019, 3.509, 4.56], [10.156, 2.84, 3.659], [1.556, 7.602, 2.996], [2.875, 5.975, 1.426], [9.246, 8.269, 2.828], [7.974, 8.655, 8.337], [1.8, 8.354, 0.325], [9.176, 6.063, 7.437], [7.628, 2.996, 2.702], [10.537, 7.728, 8.65], [7.315, 5.536, 2.706], [5.527, 9.265, 8.685], [4.483, 9.385, 0.415], [5.55, 5.185, 0.869], [9.708, 0.223, 3.927], [2.724, 2.652, 8.19], [9.76, 4.12, 1.131], [8.813, 5.372, 4.703], [3.342, 0.407, 6.704], [0.537, 1.8, 9.149], [10.448, 8.301, 5.286], [0.001, 4.152, 6.076], [8.16, 2.294, 6.063], [2.865, 4.039, 10.557], [2.272, 6.956, 5.239], [4.935, 5.847, 4.099], [4.499, 1.241, 4.294]]}}, "run_times": ["melt and quench on the learned potential PET-MAD-S 1.6 (with VASP's single points, to correct its pressure), 4 runs (98 to 103 atoms): 3,631 to 8,728 s each on 4 vCPUs (AMD EPYC, Intel Xeon).", "r²SCAN+rVV10 relaxation in VASP, 6 runs (98 to 103 atoms): 224 to 883 s each on 16 vCPUs (AMD EPYC, Intel Xeon).", "r²SCAN response to a field in VASP, 4 runs (98 to 103 atoms): 670 to 1,563 s each on 16 vCPUs (AMD EPYC, Intel Xeon).", "r²SCAN+rVV10 force constants in VASP, 4 runs (98 to 103 atoms): 366 to 788 s each on 16 vCPUs (AMD EPYC, Intel Xeon).", "r²SCAN+rVV10 elastic constants in VASP, 6 runs (98 to 103 atoms): 684 to 1,258 s each on 16 vCPUs (AMD EPYC, Intel Xeon).", "HSE06 levels in VASP, 4 runs (98 to 103 atoms): 146 to 222 s each on 16 vCPUs (AMD EPYC, Intel Xeon).", "r²SCAN optical spectrum in VASP, 4 runs (98 to 103 atoms): 454 to 995 s each on 16 vCPUs (AMD EPYC).", "melt and quench on the learned potential PET-MAD-S 1.6, 2 runs (98 to 103 atoms): 4,711 to 4,718 s each on 4 vCPUs (AMD EPYC)."]}